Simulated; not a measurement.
{"formula": "La12Rh6In", "space_group": "Im-3", "property": "electric field gradients and quadrupole couplings", "method": {"name": "r²SCAN", "program": "dft", "known_error": "In our tests on 74 crystals, 83 quadrupole couplings of various elements lay typically 10% from the measured ones, and within 25% four times in five, though small ones can be far off."}, "notes": ["The gradients are for atoms at rest. Vzz is the tensor's principal value of largest size. A coupling is the size of eQVzz/h, for the isotope's tabulated quadrupole moment Q (Stone, IAEA, INDC(NDS)-0833, 2021).", "Spin–orbit coupling is left out, which can move the gradients at and beside In. In our tests it moved some heavy elements' by next to nothing, and Bi's in Bi₂Se₃ by over half."], "caution": "Some of these results are doubtful; see the notes after them.", "structure": {"cell": {"a": 10.372}, "sites": [["La", "24g", 0, 0.1839, 0.3109], ["Rh", "12e", 0.1384, 0, 0.5], ["In", "2a", 0, 0, 0]], "relaxed_in": "r²SCAN", "starting_structure": "a calculated one from the Alexandria database"}, "values": {"sites": {"La": {"Vzz_1e21_V_per_m2": -8.02, "asymmetry": 0.39, "Vzz_axis": "at 82° to its shortest bond (to Rh)", "isotope": "139La", "quadrupole_coupling_size_MHz": 40.0, "highest_NQR_line_MHz": 8.43}, "Rh": {"Vzz_1e21_V_per_m2": 12.2, "asymmetry": 0.67}, "In": {"Vzz_1e21_V_per_m2": 0.0}}}, "ground_state": {"method": "r²SCAN", "program": "dft", "energy_above_hull_meV_per_atom": 19, "magnetic_order": "none"}, "notes_on_the_results": {"notes": ["At Rh, a coarser mesh of k-points may change the gradient by up to a quarter, or by 0.04 × 10²¹ V/m² where it is small."]}, "run_times": {"this_property": ["r²SCAN single point with electric field gradients, 2 runs (19 atoms): 8 s (6×6×6 k-mesh) and 9 s (7×7×7 k-mesh) on 16 vCPUs (AMD EPYC)."]}}